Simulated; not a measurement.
{"material": "amorphous Ta₇₀Y₁₇Ti₈Si₅ oxide", "family": "amorphous high-κ oxides", "design": {"base": "Ta", "second": "Y", "second_percent": 17, "third": "Si", "third_percent": 5, "fourth": "Ti", "fourth_percent": 8, "nitrogen": 0}, "nominal_atomic_percent": {"O": 69.37, "Si": 1.53, "Ta": 21.44, "Ti": 2.45, "Y": 5.21}, "method": "One cell of this glass, which learned potentials quenched from the melt and DFT then relaxed. One cell's values scatter about the glass's. Springs kept the hot anions from pairing. So fast a quench leaves more disorder than a real glass has, and the composition may really crystallise or unmix. VASP then calculated the cells in r²SCAN+rVV10 at one k-point, without spin. A cell counts as relaxed if no force is over 0.15 eV/Å. A learned potential proposes how the ions follow a strain or a field, and directions in which it slides are pinned. That can leave one cell's modulus a fifth too high. The moduli are Voigt's averages, an upper bound. Neighbours are counted within 1.32 times the cation's usual distance to its three nearest anions, and their means are over the cations. The mean bond length averages each kind of bond's median. The formation energy is from the elements' crystals and molecules, whose runs had their own cutoff and k-meshes, with no correction. The electrons' responses are plain r²SCAN's. The spectrum is of independent electrons on a finer mesh, with the empty bands raised by HSE06's shift. Tauc's line is fitted where α is 30,000 to 200,000 per cm, and no gap is given where it ends well below the cells' lowest transitions. The index is at 633 nm, from ε∞ in a finite field, with that spectrum's dispersion.", "check_against_measurements": {"summary": "Against measurements on dense films and bulk glasses of oxides and oxynitrides, this method's mean error, and its root-mean-square error in a change, were: density 1% low and 5% (45 cases); Young's modulus 18% low and 21% (29 cases); index 1% high and 3% (34 cases); dielectric constant κ 3% low and 37% (76 cases); Tauc gap 13% low and 23% (31 cases, and 1 with no value). Over amorphous materials of all sorts, they were 1% high and 2% for 50 bond lengths, and 1% high and 13% for 53 coordination numbers. No formation energy or thermal conductivity was compared.", "properties": {"density": {"bar": "met", "least_change_taken_as_resolved": "12%"}, "Young's modulus": {"bar": "missed, with an error in a change of 21% (23% among films), against a bar of 11% and 64% for predicting no change", "least_change_taken_as_resolved": "26%"}, "refractive index": {"bar": "missed, with an error in a change of 4.1% among films, against a bar of 3.5% and 19% for predicting no change", "least_change_taken_as_resolved": "7%"}, "dielectric constant κ": {"bar": "missed, with an error in a change of 37% (45% among films), against a bar of 15% and 90% for predicting no change", "least_change_taken_as_resolved": "57%"}, "Tauc gap": {"bar": "missed, with an error in a change of 23%, against a bar of 9% and 39% for predicting no change", "least_change_taken_as_resolved": "26%"}, "mean bond length": {"bar": "missed, with an error in a change of 2.7% among films, against a bar of 2% and 22% for predicting no change", "least_change_taken_as_resolved": "4%"}, "mean coordination number": {"bar": "missed, with an error in a change of 13% (15% among films), against a bar of 10% and 69% for predicting no change", "least_change_taken_as_resolved": "17%"}}}, "atoms_in_the_cell": {"O": 68, "Si": 1, "Ta": 21, "Ti": 3, "Y": 5}, "density_g_per_cm3": 6.943, "youngs_modulus_gpa": 80.6, "mean_coordination": 5.733, "mean_bond_length_angstrom": 2.012, "formation_energy_ev_per_atom": -3.178, "static_dielectric_constant": 18.017, "refractive_index": 2.079, "tauc_gap_ev": 4.69, "bulk_modulus_gpa": 75.289, "shear_modulus_gpa": 30.494, "electronic_dielectric_constant": 4.154, "hse06_gap_between_levels_at_gamma_ev": 4.737, "failures": [], "structure_from_the_learned_potential": {"cubic_cell_side_angstrom": 11.042, "positions_angstrom": {"O": [[2.519, 8.33, 4.866], [10.835, 6.839, 5.164], [8.272, 6.571, 5.985], [9.358, 8.664, 7.262], [1.926, 6.587, 0.607], [6.836, 7.733, 8.823], [9.648, 0.513, 6.877], [4.836, 6.285, 7.192], [7.379, 10.618, 7.7], [2.113, 1.602, 7.189], [8.755, 6.023, 8.369], [4.718, 0.258, 6.877], [7.871, 9.28, 4.738], [7.904, 4.44, 10.253], [10.594, 9.481, 4.818], [4.968, 8.968, 4.36], [6.023, 8.16, 6.441], [4.572, 6.04, 1.521], [3.895, 3.887, 7.546], [3.469, 8.587, 1.406], [1.851, 10.662, 2.852], [0.054, 10.412, 8.739], [1.074, 3.734, 5.909], [6.677, 7.302, 2.793], [3.687, 2.011, 2.786], [6.441, 2.055, 8.945], [3.577, 8.941, 7.092], [6.683, 4.641, 7.663], [9.306, 2.281, 9.618], [9.064, 2.154, 4.612], [6.353, 4.184, 2.836], [1.196, 9.389, 0.034], [5.396, 2.376, 0.395], [2.708, 10.628, 8.938], [8.693, 3.065, 7.102], [0.734, 7.976, 2.733], [1.102, 1.946, 9.608], [1.932, 4.52, 8.95], [7.645, 1.019, 1.169], [9.801, 4.541, 3.737], [10.155, 6.382, 1.524], [7.934, 6.867, 0.231], [4.733, 8.614, 10.399], [9.804, 0.416, 2.591], [9.717, 2.937, 1.406], [8.682, 10.311, 10.077], [6.543, 0.465, 4.066], [5.282, 0.005, 10.149], [1.302, 2.694, 1.052], [6.376, 2.812, 5.691], [1.727, 10.774, 5.557], [0.739, 1.968, 3.638], [2.557, 6.229, 6.494], [5.27, 10.598, 2.0], [4.047, 6.361, 4.278], [10.688, 0.621, 0.173], [10.558, 7.332, 10.169], [2.758, 0.373, 0.543], [7.609, 9.492, 1.9], [6.21, 5.385, 5.134], [9.106, 7.29, 3.544], [3.843, 2.064, 9.432], [9.811, 8.941, 1.204], [1.487, 5.296, 3.518], [4.45, 5.649, 9.935], [3.854, 3.863, 4.961], [2.688, 7.293, 9.324], [10.587, 4.569, 10.322]], "Si": [[5.279, 1.654, 10.049]], "Ta": [[2.984, 10.842, 7.043], [1.274, 9.346, 4.04], [3.723, 7.027, 0.07], [6.889, 6.612, 7.4], [10.747, 2.785, 10.856], [0.48, 7.798, 0.678], [2.097, 1.45, 2.214], [6.429, 9.739, 3.544], [9.195, 10.275, 8.211], [1.178, 11.034, 10.051], [5.535, 5.82, 3.14], [3.252, 5.771, 8.438], [7.863, 3.266, 8.801], [8.953, 10.856, 0.901], [9.333, 8.12, 5.412], [8.426, 7.705, 1.8], [4.196, 10.091, 0.596], [4.216, 7.693, 5.744], [2.307, 4.862, 5.177], [10.788, 6.066, 3.407], [9.209, 5.921, 10.11]], "Ti": [[2.599, 2.854, 8.487], [10.001, 2.134, 3.04], [5.283, 4.106, 6.217]], "Y": [[0.321, 1.607, 5.877], [5.927, 2.036, 2.356], [7.577, 1.0, 5.994], [5.593, 9.49, 8.397], [8.215, 4.276, 5.302]]}}, "structure_relaxed_by_dft": {"cubic_cell_side_angstrom": 10.96, "positions_angstrom": {"O": [[2.456, 8.285, 4.832], [10.77, 6.734, 5.116], [8.253, 6.393, 6.037], [9.352, 8.533, 7.237], [1.863, 6.497, 0.663], [6.918, 7.549, 8.749], [9.532, 0.527, 6.831], [4.683, 6.348, 7.232], [7.337, 10.445, 7.646], [2.087, 1.604, 7.131], [8.619, 5.46, 8.376], [4.755, 0.319, 6.753], [7.794, 9.094, 4.705], [7.851, 4.276, 10.433], [10.457, 9.363, 4.761], [4.874, 9.013, 4.428], [6.004, 8.035, 6.39], [4.524, 5.913, 1.524], [3.515, 4.008, 7.161], [3.44, 8.544, 1.383], [1.811, 10.585, 2.784], [0.134, 10.367, 8.581], [0.986, 3.69, 5.908], [6.513, 7.317, 2.842], [3.739, 1.963, 2.796], [6.617, 2.053, 8.909], [3.556, 8.925, 7.101], [6.348, 4.52, 7.688], [9.44, 2.447, 9.329], [8.95, 2.09, 4.476], [6.53, 4.221, 2.949], [1.157, 9.313, 0.017], [5.371, 2.347, 0.396], [2.783, 10.619, 8.879], [8.497, 3.104, 6.867], [0.692, 7.861, 2.694], [1.22, 1.961, 9.565], [1.867, 4.496, 8.961], [7.61, 1.002, 1.217], [9.876, 4.375, 3.575], [10.006, 6.332, 1.484], [7.744, 6.815, 0.322], [4.738, 8.513, 10.321], [9.897, 0.416, 2.537], [9.618, 2.859, 1.319], [8.69, 10.252, 10.019], [6.542, 0.473, 4.073], [5.291, 0.029, 10.024], [1.335, 2.732, 1.077], [6.253, 2.785, 5.484], [1.705, 10.692, 5.503], [0.798, 1.983, 3.649], [2.413, 6.309, 6.461], [5.249, 10.512, 1.988], [4.019, 6.389, 4.264], [10.638, 0.672, 0.102], [10.32, 7.297, 10.035], [2.762, 0.397, 0.522], [7.582, 9.443, 1.939], [6.124, 5.391, 5.21], [8.952, 7.003, 3.574], [4.035, 2.221, 9.145], [9.732, 8.853, 1.238], [1.558, 5.236, 3.591], [4.327, 5.636, 9.813], [3.88, 3.897, 4.701], [2.533, 7.328, 9.336], [10.545, 4.652, 10.43]], "Si": [[5.37, 1.686, 9.923]], "Ta": [[3.016, 10.82, 6.961], [1.221, 9.287, 3.982], [3.653, 6.969, 0.112], [6.766, 6.435, 7.318], [10.733, 2.81, 10.758], [0.396, 7.71, 0.594], [2.126, 1.464, 2.218], [6.355, 9.684, 3.547], [9.164, 10.17, 8.158], [1.214, 10.954, 9.964], [5.46, 5.774, 3.149], [3.068, 5.84, 8.371], [7.916, 3.434, 8.665], [8.945, 10.78, 0.946], [9.239, 7.981, 5.406], [8.328, 7.631, 1.872], [4.206, 10.045, 0.548], [4.13, 7.679, 5.727], [2.311, 4.776, 5.281], [10.796, 5.998, 3.359], [9.017, 5.79, 10.181]], "Ti": [[2.567, 2.863, 8.425], [9.993, 2.185, 2.995], [5.185, 4.026, 6.102]], "Y": [[0.277, 1.573, 5.842], [5.967, 2.063, 2.367], [7.446, 1.052, 6.062], [5.597, 9.327, 8.344], [8.114, 4.228, 4.963]]}}, "run_times": ["melt and quench on the learned potential PET-MAD-S 1.6 (with VASP's single points, to correct its pressure), 6 runs (98 to 101 atoms): 6,809 to 7,382 s each on 4 vCPUs (AMD EPYC).", "r²SCAN+rVV10 relaxation in VASP, 6 runs (98 to 101 atoms): 504 to 2,562 s each on 16 vCPUs (AMD EPYC, Intel Xeon).", "r²SCAN response to a field in VASP, 4 runs (98 atoms): 1,586 to 3,509 s each on 16 vCPUs (AMD EPYC, Intel Xeon).", "r²SCAN+rVV10 force constants in VASP, 4 runs (98 atoms): 645 to 1,247 s each on 16 vCPUs (AMD EPYC).", "r²SCAN+rVV10 elastic constants in VASP, 6 runs (98 to 101 atoms): 1,203 to 1,482 s each on 16 vCPUs (AMD EPYC).", "HSE06 levels in VASP, 4 runs (98 atoms): 343 to 770 s each on 16 vCPUs (AMD EPYC).", "r²SCAN optical spectrum in VASP, 4 runs (98 atoms): 670 to 1,085 s each on 16 vCPUs (AMD EPYC, Intel Xeon)."]}